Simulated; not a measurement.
{"formula": "HfRuTe", "space_group": "F-43m", "property": "Mössbauer parameters", "of": {"nucleus": "99Ru"}, "method": {"name": "r²SCAN", "program": "dft", "known_error": "In our tests its isomer shifts missed 11 measured ones by 0.06 mm/s on average, of a range of 1.9."}, "notes": ["The parameters are for atoms at rest. Velocities are for the γ ray of 89.4 keV.", "The isomer shift is against Ru metal, from the density at the nucleus by a straight line that is fitted to the measured shifts of 11 sites. Four of those are complex ions, which we calculated in salts of our own choice.", "The values leave out spin–orbit coupling."], "caution": "The crystal's structure or ground state is in some doubt; see the notes after the results.", "values": {"sites": {"Ru": {"isomer_shift_mm_per_s": -0.49, "quadrupole_coupling_mm_per_s": 0}}}, "structure": {"cell": {"a": 6.261}, "sites": [["Hf", "4a", 0, 0, 0], ["Ru", "4c", 0.25, 0.25, 0.25], ["Te", "4b", 0.5, 0.5, 0.5]], "relaxed_in": "r²SCAN", "starting_structure": "a calculated one from the Alexandria database"}, "ground_state": {"method": "r²SCAN", "program": "dft", "energy_above_hull_meV_per_atom": 65, "magnetic_order": "none"}, "notes_on_the_results": {"notes": ["By Löwdin's projections, Ru's d orbitals hold 7.73 electrons. These counts move charge from anions to cations, so they compare only between sites with like neighbours, and to about 0.03 electron.", "The remaining notes are on the crystal's structure and ground state.", "In r²SCAN, a gap as narrow as this crystal's is often half the real one, or less."]}, "run_times": {"this_property": ["r²SCAN single point with electric field gradients (3 atoms, 9×9×9 k-mesh): 7 s on 4 vCPUs (AMD EPYC).", "r²SCAN single point (3 atoms, 9×9×9 k-mesh): 5 s on 4 vCPUs (AMD EPYC).", "Together these used 48 vCPU-seconds."]}}